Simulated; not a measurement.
{"formula": "Cs3Mn2O4", "space_group": "P2_1/c", "property": "magnetic ordering temperature, exchange couplings and magnons", "method": {"name": "r²SCAN linear response, with a classical Monte Carlo", "program": "The DFT code and UppASD 6.0.2"}, "notes": ["These values belong to the calculated collinear order, which may well not be the real one, and another order would have others.", "The spins are turned slightly, with all the electrons free to relax, and the energy is mapped on E = −Σ J e·e over pairs of unit vectors, so a positive J favours parallel spins.", "The response leaves out the U with which the crystal was relaxed.", "The Curie–Weiss temperature is much rougher than an ordering temperature, and can have the wrong sign where couplings compete.", "A coupling's neighbours are the number of such pairs that an atom of its first site has, on average.", "An element's sites are numbered as they come in the structure.", "The remaining notes are on the crystal's structure and ground state.", "In our tests on oxides, the gap in r²SCAN with a U missed measured ones by 0.5 eV on average, and was about as often too wide as too narrow.", "r²SCAN+U can choose the wrong magnetic order, or give one to a crystal that really has none."], "caution": "Some of these results are doubtful; see the notes after them.", "values": {"neel_temperature_K": null, "mean_field_temperature_K": 458, "curie_weiss_temperature_K": -453, "model_keeps_the_order": true, "magnon_bandwidth_meV": 60, "mean_spins_with_what_they_induce_μB": {"Mn1": 4.88, "Mn2": 3.88, "Mn3": 3.89, "Mn4": 4.89}, "chief_couplings": [{"pair": "Mn1–Mn2", "distance_Å": 2.78, "neighbours": 1, "spins": "opposed", "J_meV": -63.5}, {"pair": "Mn1–Mn2", "distance_Å": 6.53, "neighbours": 1, "spins": "opposed", "J_meV": -0.29}, {"pair": "Mn2–Mn4", "distance_Å": 2.79, "neighbours": 1, "spins": "opposed", "J_meV": -62.8}, {"pair": "Mn1–Mn3", "distance_Å": 2.79, "neighbours": 1, "spins": "opposed", "J_meV": -57.2}, {"pair": "Mn3–Mn4", "distance_Å": 2.81, "neighbours": 1, "spins": "opposed", "J_meV": -53.0}, {"pair": "Mn3–Mn4", "distance_Å": 6.55, "neighbours": 1, "spins": "parallel", "J_meV": -0.15}, {"pair": "Mn3–Mn4", "distance_Å": 6.55, "neighbours": 1, "spins": "parallel", "J_meV": -0.06}, {"pair": "Mn4–Mn4", "distance_Å": 6.38, "neighbours": 2, "spins": "opposed", "J_meV": -0.24}]}, "structure": {"cell": {"a": 12.795, "b": 10.864, "c": 12.758, "beta": 118.77}, "sites": [["Cs", "4e", 0.0069, 0.141, 0.1044], ["Cs", "4e", 0.0914, 0.021, 0.6743], ["Cs", "4e", 0.1363, 0.6724, 0.729], ["Cs", "4e", 0.3416, 0.1603, 0.2673], ["Cs", "4e", 0.4376, 0.0018, 0.8297], ["Cs", "4e", 0.4765, 0.6627, 0.8929], ["Mn", "4e", 0.2007, 0.2424, 0.4508], ["Mn", "4e", 0.2452, 0.5066, 0.0043], ["Mn", "4e", 0.2579, 0.0077, 0.9855], ["Mn", "4e", 0.2979, 0.7432, 0.5444], ["O", "4e", 0.1217, 0.1014, 0.961], ["O", "4e", 0.1474, 0.6453, 0.9777], ["O", "4e", 0.1507, 0.0817, 0.3593], ["O", "4e", 0.2838, 0.6284, 0.4079], ["O", "4e", 0.2883, 0.1355, 0.6016], ["O", "4e", 0.289, 0.5861, 0.6247], ["O", "4e", 0.3223, 0.1406, 0.9391], ["O", "4e", 0.3915, 0.5976, 0.0782]], "relaxed_in": "r²SCAN+U (U = 1.7 eV on Mn)", "starting_structure": "a measured one from the Crystallography Open Database"}, "ground_state": {"method": "r²SCAN+U", "program": "dft", "energy_above_hull_meV_per_atom": 0, "magnetic_order": "antiferromagnetic", "kind_of_order_is_decided_in_this_method": false}, "notes_on_the_results": {"notes": ["In this calculation it is an insulator.", "All of one atom's couplings add up to: Mn1 +121, Mn2 +126, Mn3 +109, Mn4 +116 meV. In such a sum each counts as positive where it favours this order. The model fades them out between 7 and 14 Å, and each sum is of the faded ones, though the chief couplings are given whole. In the model, parallel spins lie 119 meV per spin above this order, with the structure held.", "In the model this order is stable against every small turn, so no spiral, canting or other order lies lower.", "In a classical Monte Carlo (UppASD) it orders at 26 K, against 458 K in mean field. Its couplings of over a twentieth of the strongest join the spins only into chains. The Monte Carlo's figure then rests on what little holds the order together, and on the shape of the sample that was simulated, so it isn't given as a value. Whether and where the real crystal orders would also depend on quantum fluctuations and on the anisotropy, which is left out.", "The magnons are from linear spin-wave theory without anisotropy, and a softer mode lies below the long waves, so no speed is given for them.", "The response is on a k-mesh of 20 points, with a smearing of 0.05 eV.", "With the same couplings, quantum spins that all had one S would have mean-field and Curie–Weiss temperatures (S + 1)/S times as large as these classical ones. But the model's moments differ in size, and if the real spins do too, no such factor holds.", "For Cr, Mn, Fe and Ni, r²SCAN's couplings are usually too strong (judging by Alaei et al., arXiv:2504.15764). Classical spins order too low, which partly hides that in the temperature.", "The remaining notes are on the crystal's structure and ground state.", "The magnetic order is undecided, since the lowest states are too close to rank with confidence.", "The gap depends on the order: in r²SCAN+U and on the same k-points, another state, with a net moment of 0.5 μB per formula unit, has a gap that is 0.06 eV narrower."]}, "run_times": {"this_property": ["r²SCAN single point (72 atoms, 18 k-points, spin-polarised, light settings): 2.7 min on 16 vCPUs (Intel Xeon).", "r²SCAN single point with exchange couplings (72 atoms, 20 k-points, spin-polarised): 15 min on 60 vCPUs (Intel Xeon).", "UppASD, classical Heisenberg Monte Carlo temperature scan with the model's ground state and spin waves (16 spins and 1,000 couplings per cell, supercells of some thousands of spins): 7.6 min on 2 vCPUs (AMD EPYC).", "Together these used 16 vCPU-hours."]}}